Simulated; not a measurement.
{"formula": "Mg2Cr3O8", "space_group": "P-1", "property": "band gap and magnetic moments under pressure", "method": {"name": "r²SCAN+U (U = 1 eV on Cr), from cells of slightly less and more volume with the shape and atoms relaxed, at 0 K", "program": "dft", "known_error": "In our tests of r²SCAN on nine mostly stiff crystals without moments, the gap's dE/d ln V was on average 1.0 eV from the measured one and its dE/dP 7 meV per GPa, though a soft crystal's error per GPa can be many times that, and those tests say nothing of a magnet's slopes."}, "notes": ["The remaining notes are on the crystal's structure and ground state.", "r²SCAN+U can choose the wrong magnetic order, or give one to a crystal that really has none.", "With a U, an order of the d orbitals can distort a crystal far more than it really does."], "caution": "Some of these results are doubtful; see the notes after them.", "structure": {"cell": {"a": 4.902, "b": 5.647, "c": 5.796, "alpha": 111.83, "beta": 91.23, "gamma": 113.61}, "sites": [["Mg", "2i", 0.1871, 0.4284, 0.6692], ["Cr", "1a", 0, 0, 0], ["Cr", "2i", 0.4986, 0.978, 0.2538], ["O", "2i", 0.076, 0.7985, 0.1584], ["O", "2i", 0.0869, 0.7681, 0.6884], ["O", "2i", 0.4409, 0.2204, 0.0841], ["O", "2i", 0.4586, 0.2205, 0.5828]], "relaxed_in": "r²SCAN+U (U = 1 eV on Cr)", "starting_structure": "a calculated one from the Alexandria database"}, "values": {"gap_slope_with_pressure_meV_per_GPa": -6.6, "gap_slope_with_log_volume_eV": 0.89, "least_direct_gap_slope_with_log_volume_eV": -0.05, "log_moment_slope_with_log_volume": 0.41, "hydrostatic_bulk_modulus_GPa": 134}, "ground_state": {"method": "r²SCAN+U", "program": "dft", "energy_above_hull_meV_per_atom": 88, "band_gap_eV": 0.5, "magnetic_order": "ferromagnetic", "kind_of_order_is_decided_in_this_method": false}, "notes_on_the_results": {"notes": ["With 2% less and more volume (steps of 0.02 in ln V), and the shape and atoms relaxed, in the same magnetic order, the pressure changes by +2.64 and −2.74 GPa, which is a bulk modulus of 134 GPa. Each 1% of volume changes a by 0.15%, b by 0.64% and c by 0.29%, and the angles too.", "The r²SCAN+U gap changes by −19 meV when squeezed and by +17 meV when stretched, so dE/d ln V is 0.89 eV and dE/dP is −6.6 meV per GPa.", "The least direct gap changes by 0 meV when squeezed and by −2 meV when stretched, so its dE/d ln V is −0.05 eV and its dE/dP is 0.4 meV per GPa. The two sides differ, so that slope is rough.", "The integral of the spin density's size, which is 0.56 μB per atom, changes by −0.80% when squeezed and by +0.83% when stretched, so d ln m/d ln V is 0.41. The net moment doesn't change.", "A slope of under 1 eV in the volume is within the method's error, so even its sign is unsure.", "The remaining notes are on the crystal's structure and ground state.", "The crystal's relaxation began in space group C2/m with 13 atoms in the primitive cell, and didn't keep that symmetry.", "Another structure of this formula, one from the Materials Project in space group P6_3mc, lies 16 meV per atom below the crystal.", "The magnetic order is undecided, since the lowest states are too close to rank with confidence.", "The gap depends on the order: in r²SCAN+U and on the same k-points, another state, with opposed spins and no net moment, has a gap that is 0.19 eV wider.", "In our tests on oxides of tetravalent or pentavalent Cr, so narrow a gap in r²SCAN with a U was typically a quarter of HSE06's. So it may be several times too narrow, though the only one that we could set against measurement was too wide."]}, "run_times": {"this_property": ["r²SCAN+U relaxation in a fixed cell, 11 runs (13 atoms, 336 k-points, spin-polarised): from 13 s (1 step) to 2.0 min (5 steps) on 16 vCPUs, summing to 10 min.", "r²SCAN+U single point with band energies, 3 runs (13 atoms, 336 k-points, bands at 127 k-points, spin-polarised): 26 to 34 s each on 16 vCPUs (Intel Xeon), summing to 93 s.", "Together these used 3.2 vCPU-hours."]}}